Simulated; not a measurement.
{"formula": "C12H8Br2CoN4", "space_group": "P-1", "property": "band gap", "method": {"name": "HSE06, without phonons or spin–orbit coupling", "program": "dft", "known_error": "In our tests on 44 magnetic insulators of 3d metals, HSE06 missed the measured gap, mostly an edge of absorption, by 0.7 eV on average, and was usually too wide."}, "notes": ["The least direct gap is taken within one spin.", "Excitations within a partly filled d shell can absorb light far below this gap.", "Coordinates of k are in the reciprocal axes of the conventional cell.", "The remaining notes are on the crystal's structure and ground state.", "r²SCAN+rVV10 can choose the wrong magnetic order, or give one to a crystal that really has none."], "caution": "The crystal's structure or ground state is in some doubt; see the notes after the results.", "structure": {"cell": {"a": 3.684, "b": 13.414, "c": 13.437, "alpha": 86.71, "beta": 87.1, "gamma": 83.95}, "sites": [["Co", "1a", 0, 0, 0], ["Co", "1g", 0, 0.5, 0.5], ["C", "2i", -0.0074, 0.1556, 0.8259], ["C", "2i", 0.051, 0.193, 0.7288], ["C", "2i", 0.0725, 0.4982, 0.2772], ["C", "2i", 0.1332, 0.3368, 0.345], ["C", "2i", 0.1701, 0.4659, 0.1818], ["C", "2i", 0.0846, 0.9929, 0.7779], ["C", "2i", 0.1346, 0.1278, 0.6529], ["C", "2i", 0.1893, 0.5404, 0.1025], ["C", "2i", 0.1493, 0.025, 0.6785], ["C", "2i", 0.229, 0.2987, 0.2524], ["C", "2i", 0.2529, 0.3632, 0.1686], ["C", "2i", 0.2376, 0.9507, 0.6074], ["N", "2i", 0.0596, 0.4356, 0.3576], ["N", "2i", 0.0126, 0.0567, 0.8503], ["N", "2i", 0.2051, 0.6044, 0.0414], ["N", "2i", 0.3138, 0.8873, 0.5529], ["H", "2i", 0.0337, 0.2729, 0.7121], ["H", "2i", -0.0696, 0.2051, 0.8868], ["H", "2i", 0.0058, 0.577, 0.2894], ["H", "2i", 0.1165, 0.2879, 0.4117], ["H", "2i", 0.1888, 0.1546, 0.5767], ["H", "2i", 0.0966, 0.9137, 0.8], ["H", "2i", 0.2892, 0.2184, 0.246], ["H", "2i", 0.3326, 0.336, 0.0956], ["Br", "2i", 0.4405, 0.129, 0.0383], ["Br", "2i", 0.4625, 0.6269, 0.4434]], "relaxed_in": "r²SCAN+rVV10", "starting_structure": "a measured one from the Crystallography Open Database"}, "values": {"band_gap_eV": 2.82, "gap_type": "indirect", "valence_top_at": "zone-boundary point k = (0, 0.5, 0)", "conduction_bottom_at": "zone-boundary point k = (0.5, 0, 0)", "least_direct_gap_eV": 3.22, "least_direct_gap_at": "zone-boundary point k = (0.5, 0, 0)"}, "ground_state": {"method": "r²SCAN+rVV10", "program": "dft", "energy_above_hull_meV_per_atom": 285, "band_gap_eV": 1.56, "magnetic_order": "ferrimagnetic", "kind_of_order_is_decided_in_this_method": false}, "notes_on_the_results": {"notes": ["Both edges belong to the spin of the positive moments.", "The remaining notes are on the crystal's structure and ground state.", "The crystal's relaxation moved far from the starting structure.", "Its volume ends 6% smaller than in the measured structure from which it began. The calculation leaves out thermal and zero-point expansion.", "An atom of Co has a shortest bond of 2.11 Å, against 1.91 in the starting structure. So it may have ended in a higher spin state than the real crystal's, and then the structure, moments and gap aren't the real one's.", "The magnetic order is undecided, since the lowest states are too close to rank with confidence. Its opposed Co moments are equal, as in an antiferromagnet, and it counts as ferrimagnetic only because no symmetry relates their sites."]}, "run_times": {"this_property": ["HSE06 single point with band energies (54 atoms, 12 k-points, bands at 4 k-points, spin-polarised): 2.0 min on 32 vCPUs (AMD EPYC)."]}}